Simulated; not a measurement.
{"formula": "CdGaSbSe", "space_group": "R3m", "property": "relaxed structure and formation energy", "method": {"name": "r²SCAN+rVV10", "program": "dft", "known_error": "On compounds with a large volume per atom in our tests, it missed measured formation enthalpies by 0.06 eV per atom and volumes by 1.7% on average. Its competing phases and elements may have used one too. Put on one zero, their energies agreed within 0.13 meV per atom in nine of ten, but about one magnetic run in fifty ended in another state."}, "notes": ["A learned potential took the relaxation's first steps, and DFT finished it. No distortion of lower symmetry was looked for, except any that an order of spins or orbitals brings, so the crystal may be unstable against one.", "The values with spin–orbit coupling rest on a further run, with no atom moved. All the others leave it out.", "The hull is built from a list of measured and predicted phases of these elements, in the same method. Most of those were relaxed by a learned potential and then loosely by DFT, which in a few left the potential's cell as it was.", "Our list of phases has no other structure of this formula, so none was compared.", "Without spin–orbit coupling, a narrow gap in r²SCAN+rVV10 of a compound of Sb, Te, Hg or Tl can be too wide as well as too narrow.", "With spin–orbit coupling a gap in r²SCAN+rVV10 is usually too narrow, so it needn't be nearer the real one than the gap without."], "caution": "Some of these results are doubtful; see the notes after them.", "structure": {"cell": {"a": 4.305, "c": 21.238}, "sites": [["Cd", "3a", 0, 0, 0], ["Ga", "3a", 0, 0, 0.4956], ["Sb", "3a", 0, 0, 0.8692], ["Se", "3a", 0, 0, 0.3799]], "relaxed_in": "r²SCAN+rVV10", "before_relaxation": {"source": "a guess, made by putting other elements into a structure that a learned potential had relaxed, and scaling its cell", "space_group": "R3m", "cell": {"a": 4.39, "c": 21.55}, "sites": [["Cd", "3a", 0, 0, 0], ["Ga", "3a", 0, 0, 0.4948], ["Sb", "3a", 0, 0, 0.8694], ["Se", "3a", 0, 0, 0.3811]]}}, "values": {"formation_energy_eV_per_atom": -0.454, "energy_above_hull_meV_per_atom": 13, "cohesive_energy_eV_per_atom": 2.92, "band_gap_eV": 0.61, "gap_is_direct": true, "least_direct_gap_eV": 0.61, "density_g_per_cm3": 5.59, "volume_Å3_per_atom": 28.41, "magnetic_order": "none", "formation_energy_with_spin_orbit_eV_per_atom": -0.452, "band_gap_with_spin_orbit_eV": 0.41, "least_direct_gap_with_spin_orbit_eV": 0.41, "dimensions_of_bonding": 3, "is_polar": true, "nearest_neighbours_Å": {"Ga–Se": 2.46, "Ga–Sb": 2.63, "Cd–Se": 2.68}, "neighbours": {"Cd": "3 Se at 2.68 Å and 1 Sb at 2.78 Å [CdSe₃Sb tetrahedron]", "Ga": "1 Se at 2.46 Å and 3 Sb at 2.63 Å [GaSeSb₃ tetrahedron]", "Sb": "3 Ga at 2.63 Å and 1 Cd at 2.78 Å", "Se": "1 Ga at 2.46 Å and 3 Cd at 2.68 Å [SeGaCd₃ tetrahedron]"}, "lowest_mixture_of_other_formulas": [{"formula": "CdSe", "space_group": "P6_3mc", "share_of_atoms": 0.5, "formation_energy_eV_per_atom": -0.726, "structure_is_from": "the Materials Project"}, {"formula": "GaSb", "space_group": "F-43m", "share_of_atoms": 0.5, "formation_energy_eV_per_atom": -0.206, "structure_is_from": "the Materials Project"}], "energy_above_that_mixture_meV_per_atom": 13}, "notes_on_the_results": {"notes": ["With a gap as narrow as this crystal's, r²SCAN+rVV10 can put the wrong valley lowest, as it does in Ge.", "Through its 3 Se, Cd shares corners with 6 Cd (Cd–Se–Cd 107°). That count leaves out Ga and Sb.", "The formation energy is relative to hcp Cd, α-Ga, rhombohedral Sb and trigonal Se.", "No moments survive from a start with parallel spins.", "The band gap is direct, at Γ."]}, "run_times": {"relaxation_and_ground_state": ["The learned potential PET-MAD, first guess at the structure, which DFT may not use (4 atoms): 13 s on 4 vCPUs (Intel Xeon).", "r²SCAN+rVV10 single point, 3 runs (4 atoms): from 7 s (108 k-points, spin-polarised) to 12 s (392 k-points) on 4 vCPUs (AMD EPYC), summing to 26 s.", "r²SCAN+rVV10 relaxation (4 atoms, 196 k-points, 7 steps): 16 s on 4 vCPUs (AMD EPYC).", "r²SCAN+rVV10 single point with band energies, 4 runs (4 atoms, 196 k-points): from 9 s (bands at 12 k-points) to 18 s (bands at 150 k-points) on 4 vCPUs (AMD EPYC), summing to 48 s.", "r²SCAN+rVV10+SOC single point with band energies (4 atoms, 108 k-points, bands at 8 k-points): 13 s on 4 vCPUs (AMD EPYC).", "r²SCAN+rVV10+SOC single point with band energies (4 atoms, 108 k-points, with a search for the band edges over many further k-points): 6 s on 16 vCPUs (AMD EPYC).", "Together these used 9.3 vCPU-minutes."]}}